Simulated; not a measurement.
{"series": "On fluorinated bixbyite In₂O₃(111), with 3.4 F per nm², one In atom takes one OH after another", "what_changes": "their number", "about": "These values are gathered from the members' own records, and the series may have further members that aren't given here. A pair of members is compared in the methods that have both. The methods disagree on it if two put it in opposite orders, each by more than any stated margin, and it's otherwise too close to tell if one is within that margin. Signs are counted likewise. A percentage is null where the mean size is within the margin. Agreement between methods doesn't show that they're right.", "quantities": [{"quantity": "the energy to take up the last ligand from its acid, in eV", "methods_and_checks": ["A model of a step in thermal atomic layer etching. Materials and reagents are varied systematically, so this pair needn't be a known or workable etch. Each value is the energy of its equation's right side less the left, so a large positive one is a very unfavourable step. What isn't in square brackets is a gas. Each gas is the one written molecule, though some would condense or form dimers, as those of Al and Ga do strongly. Plane-wave PAW DFT, with no zero-point terms. Learned potentials proposed the structures, r²SCAN+rVV10 converged them, and any other method is a single point on those. RPBE has no dispersion term, so can put a state that dispersion binds, as it does a large adsorbed molecule, far too high. This sort missed our check against the temperatures at which chlorosilanes and TiCl₄ begin to etch fluoride powders, which tests only an order. Over 17 cases, the energy of an atom's whole removal from one flat face in r²SCAN+rVV10 put 28 of 38 like pairs (74%) in the measured order, where the mark was 75% and chance gives 50%. Those cases rest on seven slabs, and no other ligand or sort of surface was tested. With two or more ligands on the atom, one search alone can miss a far lower form. "], "members": [{"member": "1", "note": "[surface] + H₂O → [In with 1 OH] + HF.", "r²SCAN+rVV10": 0.14, "HSE06-D3(BJ)": 0.09, "rev-vdW-DF2": 0.1, "RPBE": 0.21, "ωB97M-V": 0.12}, {"member": "2", "note": "[In with 1 OH] + H₂O → [In with 2 OH] + HF.", "r²SCAN+rVV10": 0.21, "HSE06-D3(BJ)": 0.16, "rev-vdW-DF2": 0.17, "RPBE": 0.28, "ωB97M-V": 0.18}, {"member": "3", "note": "[In with 2 OH] + H₂O → [In with 3 OH] + HF.", "r²SCAN+rVV10": 0.26, "HSE06-D3(BJ)": 0.21, "rev-vdW-DF2": 0.23, "RPBE": 0.34, "ωB97M-V": 0.23}], "agreement": {"margin": 0.03, "all methods but RPBE": {"on_each_member's_sign": {"agree": 3, "disagree": 0}, "on_each_pair's_order": {"agree": 3, "disagree": 0}}, "all methods": {"on_each_member's_sign": {"agree": 3, "disagree": 0}, "on_each_pair's_order": {"agree": 3, "disagree": 0}}, "HSE06-D3(BJ) against r²SCAN+rVV10": {"on_each_member's_sign": {"agree": 3, "disagree": 0}, "on_each_pair's_order": {"agree": 3, "disagree": 0}, "mean_difference": -0.05, "mean_absolute_difference_as_percent_of_the_mean_size": 24.6, "mean_absolute_difference_in_changes_between_members_as_percent_of_their_mean_size": 0.0}, "rev-vdW-DF2 against r²SCAN+rVV10": {"on_each_member's_sign": {"agree": 3, "disagree": 0}, "on_each_pair's_order": {"agree": 3, "disagree": 0}, "mean_difference": -0.0367, "mean_absolute_difference_as_percent_of_the_mean_size": 18.0, "mean_absolute_difference_in_changes_between_members_as_percent_of_their_mean_size": 8.3}, "ωB97M-V against r²SCAN+rVV10": {"on_each_member's_sign": {"agree": 3, "disagree": 0}, "on_each_pair's_order": {"agree": 3, "disagree": 0}, "mean_difference": -0.0267, "mean_absolute_difference_as_percent_of_the_mean_size": 13.1, "mean_absolute_difference_in_changes_between_members_as_percent_of_their_mean_size": 8.3}, "RPBE against r²SCAN+rVV10": {"on_each_member's_sign": {"agree": 3, "disagree": 0}, "on_each_pair's_order": {"agree": 3, "disagree": 0}, "mean_difference": 0.0733, "mean_absolute_difference_as_percent_of_the_mean_size": 36.1, "mean_absolute_difference_in_changes_between_members_as_percent_of_their_mean_size": 8.3}}}, {"quantity": "the energy for the atom to leave with its ligands, in eV", "methods_and_checks": ["A model of a step in thermal atomic layer etching. Materials and reagents are varied systematically, so this pair needn't be a known or workable etch. Each value is the energy of its equation's right side less the left, so a large positive one is a very unfavourable step. What isn't in square brackets is a gas. Each gas is the one written molecule, though some would condense or form dimers, as those of Al and Ga do strongly. Plane-wave PAW DFT, with no zero-point terms. Learned potentials proposed the structures, r²SCAN+rVV10 converged them, and any other method is a single point on those. RPBE has no dispersion term, so can put a state that dispersion binds, as it does a large adsorbed molecule, far too high. This sort missed our check against the temperatures at which chlorosilanes and TiCl₄ begin to etch fluoride powders, which tests only an order. Over 17 cases, the energy of an atom's whole removal from one flat face in r²SCAN+rVV10 put 28 of 38 like pairs (74%) in the measured order, where the mark was 75% and chance gives 50%. Those cases rest on seven slabs, and no other ligand or sort of surface was tested. With two or more ligands on the atom, one search alone can miss a far lower form. "], "members": [{"member": "1", "note": "[In with 1 OH] → [vacancy] + InF₂(OH).", "r²SCAN+rVV10": 6.75, "HSE06-D3(BJ)": 6.29, "rev-vdW-DF2": 5.64, "RPBE": 3.91, "ωB97M-V": 6.8}, {"member": "2", "note": "[In with 2 OH] → [vacancy] + InF(OH)₂.", "r²SCAN+rVV10": 6.81, "HSE06-D3(BJ)": 6.38, "rev-vdW-DF2": 5.71, "RPBE": 3.9, "ωB97M-V": 6.88}, {"member": "3", "note": "[In with 3 OH] → [vacancy] + In(OH)₃.", "r²SCAN+rVV10": 6.93, "HSE06-D3(BJ)": 6.51, "rev-vdW-DF2": 5.82, "RPBE": 3.95, "ωB97M-V": 7.0}], "agreement": {"margin": 0.03, "all methods but RPBE": {"on_each_member's_sign": {"agree": 3, "disagree": 0}, "on_each_pair's_order": {"agree": 3, "disagree": 0}}, "all methods": {"on_each_member's_sign": {"agree": 3, "disagree": 0}, "on_each_pair's_order": {"agree": 2, "disagree": 0, "too_close_to_tell": 1}}, "HSE06-D3(BJ) against r²SCAN+rVV10": {"on_each_member's_sign": {"agree": 3, "disagree": 0}, "on_each_pair's_order": {"agree": 3, "disagree": 0}, "mean_difference": -0.437, "mean_absolute_difference_as_percent_of_the_mean_size": 6.4, "mean_absolute_difference_in_changes_between_members_as_percent_of_their_mean_size": 22.2}, "rev-vdW-DF2 against r²SCAN+rVV10": {"on_each_member's_sign": {"agree": 3, "disagree": 0}, "on_each_pair's_order": {"agree": 3, "disagree": 0}, "mean_difference": -1.11, "mean_absolute_difference_as_percent_of_the_mean_size": 16.2, "mean_absolute_difference_in_changes_between_members_as_percent_of_their_mean_size": 5.6}, "ωB97M-V against r²SCAN+rVV10": {"on_each_member's_sign": {"agree": 3, "disagree": 0}, "on_each_pair's_order": {"agree": 3, "disagree": 0}, "mean_difference": 0.0633, "mean_absolute_difference_as_percent_of_the_mean_size": 0.9, "mean_absolute_difference_in_changes_between_members_as_percent_of_their_mean_size": 11.1}, "RPBE against r²SCAN+rVV10": {"on_each_member's_sign": {"agree": 3, "disagree": 0}, "on_each_pair's_order": {"agree": 2, "disagree": 0, "too_close_to_tell": 1}, "mean_difference": -2.91, "mean_absolute_difference_as_percent_of_the_mean_size": 42.6, "mean_absolute_difference_in_changes_between_members_as_percent_of_their_mean_size": 77.8}}}, {"quantity": "the energy of the whole removal from this site, in eV", "methods_and_checks": ["A model of a step in thermal atomic layer etching. Materials and reagents are varied systematically, so this pair needn't be a known or workable etch. Each value is the energy of its equation's right side less the left, so a large positive one is a very unfavourable step. What isn't in square brackets is a gas. Each gas is the one written molecule, though some would condense or form dimers, as those of Al and Ga do strongly. Plane-wave PAW DFT, with no zero-point terms. Learned potentials proposed the structures, r²SCAN+rVV10 converged them, and any other method is a single point on those. RPBE has no dispersion term, so can put a state that dispersion binds, as it does a large adsorbed molecule, far too high. This sort missed our check against the temperatures at which chlorosilanes and TiCl₄ begin to etch fluoride powders, which tests only an order. Over 17 cases, the energy of an atom's whole removal from one flat face in r²SCAN+rVV10 put 28 of 38 like pairs (74%) in the measured order, where the mark was 75% and chance gives 50%. Those cases rest on seven slabs, and no other ligand or sort of surface was tested. With two or more ligands on the atom, one search alone can miss a far lower form. "], "members": [{"member": "1", "note": "[surface] + H₂O → [vacancy] + InF₂(OH) + HF.", "r²SCAN+rVV10": 6.89, "HSE06-D3(BJ)": 6.38, "rev-vdW-DF2": 5.74, "RPBE": 4.12, "ωB97M-V": 6.91}, {"member": "2", "note": "[surface] + 2 H₂O → [vacancy] + InF(OH)₂ + 2 HF.", "r²SCAN+rVV10": 7.16, "HSE06-D3(BJ)": 6.63, "rev-vdW-DF2": 5.98, "RPBE": 4.4, "ωB97M-V": 7.18}, {"member": "3", "note": "[surface] + 3 H₂O → [vacancy] + In(OH)₃ + 3 HF.", "r²SCAN+rVV10": 7.54, "HSE06-D3(BJ)": 6.97, "rev-vdW-DF2": 6.32, "RPBE": 4.77, "ωB97M-V": 7.53}], "agreement": {"margin": 0.03, "all methods but RPBE": {"on_each_member's_sign": {"agree": 3, "disagree": 0}, "on_each_pair's_order": {"agree": 3, "disagree": 0}}, "all methods": {"on_each_member's_sign": {"agree": 3, "disagree": 0}, "on_each_pair's_order": {"agree": 3, "disagree": 0}}, "HSE06-D3(BJ) against r²SCAN+rVV10": {"on_each_member's_sign": {"agree": 3, "disagree": 0}, "on_each_pair's_order": {"agree": 3, "disagree": 0}, "mean_difference": -0.537, "mean_absolute_difference_as_percent_of_the_mean_size": 7.5, "mean_absolute_difference_in_changes_between_members_as_percent_of_their_mean_size": 9.2}, "rev-vdW-DF2 against r²SCAN+rVV10": {"on_each_member's_sign": {"agree": 3, "disagree": 0}, "on_each_pair's_order": {"agree": 3, "disagree": 0}, "mean_difference": -1.18, "mean_absolute_difference_as_percent_of_the_mean_size": 16.4, "mean_absolute_difference_in_changes_between_members_as_percent_of_their_mean_size": 10.8}, "ωB97M-V against r²SCAN+rVV10": {"on_each_member's_sign": {"agree": 3, "disagree": 0}, "on_each_pair's_order": {"agree": 3, "disagree": 0}, "mean_difference": 0.01, "mean_absolute_difference_as_percent_of_the_mean_size": 0.2, "mean_absolute_difference_in_changes_between_members_as_percent_of_their_mean_size": 4.6}, "RPBE against r²SCAN+rVV10": {"on_each_member's_sign": {"agree": 3, "disagree": 0}, "on_each_pair's_order": {"agree": 3, "disagree": 0}, "mean_difference": -2.77, "mean_absolute_difference_as_percent_of_the_mean_size": 38.4, "mean_absolute_difference_in_changes_between_members_as_percent_of_their_mean_size": 1.5}}}]}